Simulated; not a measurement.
{"formula": "Cs2Sr2USe6", "space_group": "C2/m", "property": "relaxed structure and formation energy", "method": {"name": "r²SCAN+rVV10", "program": "dft", "known_error": "On compounds of Pa to Cm in our tests, with or without rVV10, it missed over 50 measured formation enthalpies by 0.07 to 0.08 eV per atom and 147 volumes by 2.2% on average. Its competing phases and elements may have used any of our builds. Put on one zero, their energies agreed within 0.13 meV per atom in nine of ten, but about one magnetic run in fifty ended in another state."}, "notes": ["A learned potential took the relaxation's first steps, and DFT finished it. No distortion of lower symmetry was looked for, except any that an order of spins or orbitals brings, so the crystal may be unstable against one.", "The values with spin–orbit coupling rest on a further run, with no atom moved. All the others leave it out. With Pa to Cm we haven't tested the coupling's effect on the formation energy against measurement, and it can differ much between functionals and between programs.", "The hull is built from a list of measured and predicted phases of these elements, in the same method. Most of those were relaxed by a learned potential and then loosely by DFT, which in a few left the potential's cell as it was.", "In our tests the cohesive energies of Th to Cm missed by up to 1 eV per atom.", "A label such as Se1 counts that element's sites, in the structure's order.", "The formation energy is relative to bcc Cs, fcc Sr (ferromagnetic in r²SCAN+rVV10, unlike the real metal; the moments lower that metal by about 8 meV per Sr atom), α-U and trigonal Se.", "Our list of phases has no other structure of this formula, so none was compared.", "Uranium has no stable isotope, so this crystal is radioactive.", "With spin–orbit coupling a gap in r²SCAN+rVV10 is usually too narrow, so it needn't be nearer the real one than the gap without."], "caution": "Some of these results are doubtful; see the notes after them.", "structure": {"cell": {"a": 7.573, "b": 12.886, "c": 8.758, "beta": 107.73}, "sites": [["Cs", "4g", 0, 0.178, 0], ["Sr", "4h", 0, 0.3346, 0.5], ["U", "2c", 0, 0, 0.5], ["Se", "4i", 0.2247, 0, 0.312], ["Se", "8j", 0.2141, 0.1474, 0.6882]], "relaxed_in": "r²SCAN+rVV10", "before_relaxation": {"source": "a calculated one from the Alexandria database", "space_group": "C2/m", "cell": {"a": 7.691, "b": 13.029, "c": 8.886, "beta": 107.52}, "sites": [["Cs", "4g", 0, 0.1754, 0], ["Sr", "4h", 0, 0.3346, 0.5], ["U", "2c", 0, 0, 0.5], ["Se", "4i", 0.225, 0, 0.3147], ["Se", "8j", 0.2117, 0.1473, 0.6856]]}}, "values": {"formation_energy_eV_per_atom": -1.701, "energy_above_hull_meV_per_atom": 68, "cohesive_energy_eV_per_atom": 4.22, "band_gap_eV": 0.98, "gap_is_direct": true, "least_direct_gap_eV": 0.98, "density_g_per_cm3": 4.7, "volume_Å3_per_atom": 37.0, "magnetic_order": "none", "formation_energy_with_spin_orbit_eV_per_atom": -1.721, "band_gap_with_spin_orbit_eV": 0.82, "least_direct_gap_with_spin_orbit_eV": 0.85, "dimensions_of_bonding": 3, "is_polar": false, "nearest_neighbours_Å": {"U–Se": 2.7, "Sr–Se": 3.08, "Cs–Se": 3.58}, "neighbours": {"Cs": "6 Se (2 at 3.58, 2 at 3.60 and 2 at 3.69 Å)", "Sr": "6 Se (2 at 3.08, 2 at 3.09 and 2 at 3.10 Å) [SrSe₆ octahedron, angles 76 to 98°]", "U": "6 Se (2 at 2.70 and 4 at 2.71 Å) [USe₆ octahedron]", "Se1": "1 U at 2.70 Å, 2 Sr at 3.08 Å and 2 Cs at 3.58 Å", "Se2": "1 U at 2.71 Å, 2 Sr at 3.09 and 3.10 Å and 2 Cs at 3.60 and 3.69 Å"}, "lowest_mixture_of_other_formulas": [{"formula": "Cs3Sr2USe6", "space_group": "C2/m", "share_of_atoms": 0.571, "formation_energy_eV_per_atom": -1.823, "structure_is_from": "Alexandria"}, {"formula": "CsU2Se6", "space_group": "Immm", "share_of_atoms": 0.195, "formation_energy_eV_per_atom": -1.38, "structure_is_from": "our own calculations"}, {"formula": "SrSe", "space_group": "Fm-3m", "share_of_atoms": 0.173, "formation_energy_eV_per_atom": -2.388, "structure_is_from": "the Materials Project"}, {"formula": "Cs2Se5", "space_group": "P2_12_12_1", "share_of_atoms": 0.061, "formation_energy_eV_per_atom": -0.75, "structure_is_from": "the Materials Project"}], "energy_above_that_mixture_meV_per_atom": 68}, "notes_on_the_results": {"notes": ["Through its 6 Se, Sr shares edges with 3 Sr and 3 U. Through its 6 Se, U shares edges with 6 Sr. That count leaves out Cs.", "No moments survive from a start with parallel spins.", "The band gap is direct, at the zone-boundary point k = (0, 1, 0). The conduction bands are as low at the zone-boundary point k = (0.5, 0.5, −0.5), to within 0.01 eV. Here k is in the reciprocal axes of the conventional cell.", "At its size, the gap in r²SCAN+rVV10 is typically 20 to 40% too narrow, by our tests, and can be under half the real one."]}, "run_times": {"relaxation_and_ground_state": ["The learned potential PET-OMat, first guess at the structure, which DFT may not use (11 atoms): 7 s on 4 vCPUs (Intel Xeon).", "r²SCAN+rVV10 single point, 2 runs (11 atoms): 15 s (30 k-points) and 24 s (3×3×3 k-mesh, spin-polarised) on 4 vCPUs (Intel Xeon).", "r²SCAN+rVV10 relaxation, 2 runs (11 atoms): 42 s (100 k-points, 2 steps) and 47 s (3×3×3 k-mesh, 8 steps) on 16 vCPUs.", "r²SCAN+rVV10 single point with band energies, 2 runs (11 atoms, 63 k-points): 20 s (bands at 74 k-points) and 33 s (bands at 120 k-points) on 16 vCPUs (Intel Xeon).", "r²SCAN+rVV10+SOC single point with band energies, 2 runs (11 atoms, 30 k-points): 8 s (bands at 10 k-points) and 17 s (with a search for the band edges over many further k-points) on 16 vCPUs (AMD EPYC).", "Together these used 48 vCPU-minutes."]}}